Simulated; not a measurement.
{"formula": "SbS2", "space_group": "P2_1", "property": "band gap under pressure", "method": {"name": "r²SCAN+rVV10, from cells of slightly less and more volume with the shape and atoms relaxed, at 0 K", "program": "dft", "known_error": "In our tests of r²SCAN on nine mostly stiff crystals without moments, the gap's dE/d ln V was on average 1.0 eV from the measured one and its dE/dP 7 meV per GPa, though a soft crystal's error per GPa can be many times that."}, "notes": ["Its molecules, chains or layers are only weakly bound to one another, so the modulus, and any slope per GPa, is rough.", "The slopes leave out spin–orbit coupling, which can change them.", "The remaining notes are on the crystal's structure and ground state.", "The gap in r²SCAN+rVV10 is typically 20 to 30% too narrow, by our tests."], "structure": {"cell": {"a": 7.214, "b": 10.329, "c": 8.07, "beta": 106.3}, "sites": [["Sb", "2a", 0.0103, 0, 0.131], ["Sb", "2a", 0.087, 0.0069, 0.6484], ["Sb", "2a", 0.3257, 0.763, 0.4566], ["Sb", "2a", 0.3993, 0.7649, 0.9697], ["S", "2a", 0.0726, 0.7692, 0.628], ["S", "2a", 0.0757, 0.7683, 0.1576], ["S", "2a", 0.2363, 0.4683, 0.1707], ["S", "2a", 0.2517, 0.4816, 0.7022], ["S", "2a", 0.3271, 0.998, 0.9471], ["S", "2a", 0.3293, -0.0002, 0.4702], ["S", "2a", 0.346, 0.2834, 0.1983], ["S", "2a", 0.3624, 0.2969, 0.7269]], "relaxed_in": "r²SCAN+rVV10", "starting_structure": "a guess, made by putting other elements into another crystal's structure, and relaxing or resizing it with learned potentials"}, "values": {"gap_slope_with_pressure_meV_per_GPa": -108, "gap_slope_with_log_volume_eV": 2.1, "least_direct_gap_slope_with_log_volume_eV": 2.33, "hydrostatic_bulk_modulus_GPa": 19.4}, "ground_state": {"method": "r²SCAN+rVV10", "program": "dft", "energy_above_hull_meV_per_atom": 21, "band_gap_eV": 1.27, "band_gap_with_spin_orbit_eV": 1.23, "magnetic_order": "none"}, "notes_on_the_results": {"notes": ["With 2% less and more volume (steps of 0.02 in ln V), and the shape and atoms relaxed, the pressure changes by +0.42 and −0.36 GPa, which is a bulk modulus of 19.4 GPa. Each 1% of volume changes a by 0.33%, b by 0.26% and c by 0.43%, and the angles too.", "The r²SCAN+rVV10 gap changes by −42 meV when squeezed and by +42 meV when stretched, so dE/d ln V is 2.10 eV and dE/dP is −108.2 meV per GPa.", "The least direct gap changes by −48 meV when squeezed and by +46 meV when stretched, so its dE/d ln V is 2.33 eV and its dE/dP is −120.2 meV per GPa.", "The remaining notes are on the crystal's structure and ground state.", "Another structure of this formula, one built by analogy with a form of BiS₂, in space group C2/m, whose strongest bonds, judged by their lengths, form layers, lies 14 meV per atom below the crystal."]}, "run_times": {"this_property": ["r²SCAN+rVV10 relaxation in a fixed cell, 7 runs (24 atoms, 72 k-points): from 37 s (3 steps) to 76 s (6 steps) on 16 vCPUs (AMD EPYC), summing to 6.8 min.", "r²SCAN+rVV10 single point with band energies, 3 runs (24 atoms, 20 k-points, bands at 31 k-points): 16 to 17 s each on 16 vCPUs (AMD EPYC), summing to 50 s.", "Together these used 2.0 vCPU-hours."]}}